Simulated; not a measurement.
{"material": "amorphous B₅₃Si₄₇ at 2.061 g/cm³", "family": "covalent amorphous films", "design": {"base": "Si", "second": "B", "second_percent": 53, "third": null, "third_percent": 0, "fourth": null, "fourth_percent": 0, "packing": 87}, "nominal_atomic_percent": {"B": 53.0, "Si": 47.0}, "method": "One cell of this glass, which learned potentials quenched from the melt and DFT then relaxed. One cell's values scatter about the glass's. Springs hindered gas molecules from forming while it was hot, and where there is Si they also hinder any O from bonding to C or H. The density is an input. So fast a quench leaves far more dangling bonds than a real film has, and the composition may really crystallise or unmix. VASP then calculated the cells in r²SCAN+rVV10 at one k-point, without spin. A cell counts as relaxed if no force is over 0.15 eV/Å. A learned potential proposes how the ions follow a strain or a field, and directions in which it slides are pinned. That can leave one cell's modulus a fifth too high. The moduli are Voigt's averages, an upper bound. Neighbours are counted within 0.4 Å of the sum of their covalent radii but not across four-membered rings, and their means are over the atoms other than hydrogen. The mean bond length averages each kind of bond's median, and leaves out bonds to hydrogen. The formation energy is from the elements' crystals and molecules, whose runs had their own cutoff and k-meshes, with no correction. The electrons' responses are plain r²SCAN's. The spectrum is of independent electrons on a finer mesh, with the empty bands raised by HSE06's shift. The index is at 633 nm, from ε∞ in a finite field, with that spectrum's dispersion. A defect's absorption can pull a cell's index below √ε∞.", "check_against_measurements": {"summary": "Against measurements on deposited films, at their measured densities, this method's mean error, and its root-mean-square error in a change, were: Young's modulus 15% high and 31% (9 cases, and 4 with no value); index 31% high and 76% (10 cases, and 7 with no value); dielectric constant κ 4% low and 23% (13 cases, and 1 with no value). Over amorphous materials of all sorts, they were 1% high and 2% for 50 bond lengths, and 1% high and 13% for 53 coordination numbers. The index did no better than predicting no change. No formation energy or thermal conductivity was compared.", "properties": {"Young's modulus": {"bar": "missed, with an error in a change of 31%, against a bar of 22% and 143% for predicting no change", "least_change_taken_as_resolved": "37%"}, "dielectric constant κ": {"bar": "missed, with an error in a change of 23%, against a bar of 15% and 40% for predicting no change", "least_change_taken_as_resolved": "27%"}, "mean bond length": {"bar": "missed, with an error in a change of 2.7% among films, against a bar of 2% and 22% for predicting no change", "least_change_taken_as_resolved": "4%"}, "mean coordination number": {"bar": "missed, with an error in a change of 13% (15% among films), against a bar of 10% and 69% for predicting no change", "least_change_taken_as_resolved": "17%"}}, "failed": {"refractive index": "an error in a change of 76%, against a bar of 3.5% and 18% for predicting no change"}}, "atoms_in_the_cell": {"B": 52, "Si": 46}, "density_g_per_cm3": 2.061, "youngs_modulus_gpa": 136.034, "mean_coordination": 4.796, "mean_bond_length_angstrom": 2.008, "formation_energy_ev_per_atom": 0.296, "pressure_gpa": -3.987, "bulk_modulus_gpa": 76.902, "shear_modulus_gpa": 56.437, "hse06_gap_between_levels_at_gamma_ev": 0.667, "failures": ["It gave no response to a field. Its ε∞ was very uneven or far too large, as a level in the gap can make it, and is left out."], "structure_from_the_learned_potential": {"cubic_cell_side_angstrom": 11.431, "positions_angstrom": {"B": [[8.107, 1.857, 9.031], [2.257, 4.163, 8.637], [7.149, 2.188, 6.268], [7.2, 0.344, 8.568], [8.042, 0.689, 5.782], [4.318, 10.697, 9.279], [8.898, 2.169, 6.238], [0.296, 10.982, 9.171], [10.797, 8.039, 5.487], [9.958, 7.595, 8.216], [0.723, 9.703, 8.013], [5.6, 8.18, 5.433], [2.358, 1.351, 7.925], [6.479, 5.843, 6.817], [9.948, 5.224, 5.901], [9.492, 6.815, 5.239], [3.525, 11.193, 7.531], [5.365, 5.156, 5.596], [3.781, 0.894, 8.869], [2.382, 3.016, 7.345], [6.669, 1.955, 7.964], [1.337, 5.663, 8.358], [1.143, 11.376, 7.532], [3.82, 4.052, 7.902], [1.363, 0.199, 10.422], [11.195, 8.426, 7.23], [3.115, 9.624, 10.006], [0.062, 6.847, 7.981], [0.727, 7.139, 6.351], [0.84, 4.127, 7.69], [9.491, 0.599, 6.775], [2.536, 3.296, 10.145], [9.492, 1.977, 7.916], [6.604, 0.586, 6.823], [9.469, 7.943, 6.625], [9.74, 6.14, 7.358], [6.271, 6.651, 5.235], [0.921, 1.1, 8.89], [3.246, 0.123, 10.437], [5.541, 6.578, 8.173], [1.547, 7.152, 9.102], [2.094, 8.803, 8.744], [4.811, 5.287, 7.328], [0.04, 5.491, 6.837], [2.382, 1.534, 9.72], [2.259, 9.95, 7.21], [8.071, 2.941, 7.606], [8.936, 0.372, 8.46], [6.364, 7.622, 6.819], [1.263, 9.789, 9.955], [3.624, 9.492, 8.231], [8.012, 11.013, 7.172]], "Si": [[8.632, 2.366, 11.046], [2.625, 7.201, 5.669], [9.701, 3.454, 4.937], [8.182, 4.905, 7.343], [11.169, 2.727, 8.683], [6.051, 11.022, 0.86], [7.4, 3.698, 1.147], [9.483, 0.292, 0.518], [11.376, 0.359, 5.972], [7.924, 4.187, 3.411], [11.416, 6.123, 4.709], [1.023, 10.735, 3.899], [8.267, 10.617, 4.416], [1.247, 1.285, 2.648], [7.827, 9.103, 6.475], [4.324, 1.069, 0.489], [9.478, 8.405, 9.972], [3.478, 4.467, 2.131], [4.832, 0.086, 5.95], [4.342, 7.91, 7.227], [7.29, 8.301, 10.873], [0.285, 8.215, 10.76], [5.069, 9.129, 1.917], [0.393, 2.328, 4.591], [9.841, 10.72, 9.813], [2.485, 3.266, 5.386], [7.308, 8.276, 1.905], [8.02, 10.569, 2.055], [6.148, 3.389, 4.955], [4.308, 1.945, 4.587], [3.817, 8.167, 11.314], [4.935, 2.528, 8.582], [11.168, 3.095, 11.062], [7.854, 6.597, 3.906], [10.509, 9.794, 4.526], [1.8, 4.441, 0.247], [3.531, 5.28, 4.6], [5.575, 6.804, 10.272], [4.75, 9.64, 4.398], [1.939, 6.7, 11.093], [2.535, 9.488, 5.185], [3.463, 2.05, 2.436], [4.507, 3.11, 10.773], [0.287, 0.986, 0.55], [6.269, 10.529, 9.949], [5.432, 4.892, 0.516]]}}, "structure_relaxed_by_dft": {"cubic_cell_side_angstrom": 11.431, "positions_angstrom": {"B": [[8.077, 1.866, 9.017], [2.159, 4.107, 8.699], [7.167, 2.21, 6.243], [7.182, 0.351, 8.55], [8.043, 0.713, 5.769], [4.345, 10.667, 9.305], [8.922, 2.186, 6.226], [0.285, 10.978, 9.185], [10.743, 8.062, 5.489], [10.004, 7.533, 8.244], [0.725, 9.702, 7.984], [5.934, 8.37, 5.492], [2.383, 1.274, 7.928], [6.448, 5.807, 6.9], [9.899, 5.254, 5.852], [9.427, 6.834, 5.248], [3.586, 11.168, 7.545], [5.402, 5.123, 5.61], [3.775, 0.852, 8.895], [2.541, 2.966, 7.378], [6.645, 1.969, 7.925], [1.422, 5.678, 8.542], [1.114, 11.374, 7.521], [3.82, 4.037, 7.826], [1.357, 0.198, 10.438], [11.203, 8.417, 7.207], [3.121, 9.624, 10.026], [0.096, 6.769, 7.919], [0.67, 7.106, 6.276], [0.79, 4.225, 7.73], [9.488, 0.614, 6.774], [2.484, 3.284, 10.192], [9.496, 1.991, 7.923], [6.603, 0.606, 6.802], [9.445, 7.943, 6.681], [9.747, 6.115, 7.34], [6.238, 6.65, 5.309], [0.932, 1.097, 8.87], [3.248, 0.083, 10.455], [5.485, 6.599, 8.203], [1.669, 7.171, 9.077], [2.09, 8.833, 8.764], [4.822, 5.276, 7.35], [11.41, 5.445, 6.745], [2.387, 1.495, 9.732], [2.273, 9.959, 7.204], [8.072, 2.95, 7.593], [8.921, 0.37, 8.452], [6.277, 7.55, 6.858], [1.278, 9.815, 9.999], [3.627, 9.491, 8.235], [8.001, 11.027, 7.162]], "Si": [[8.57, 2.362, 11.024], [2.575, 7.199, 5.622], [9.705, 3.46, 4.898], [8.177, 4.903, 7.341], [11.184, 2.71, 8.732], [6.048, 11.017, 0.848], [7.377, 3.724, 1.123], [9.486, 0.289, 0.508], [11.37, 0.365, 5.955], [7.912, 4.182, 3.392], [11.347, 6.182, 4.573], [1.072, 10.688, 3.859], [8.304, 10.689, 4.366], [1.247, 1.292, 2.669], [7.849, 9.164, 6.385], [4.313, 1.032, 0.518], [9.494, 8.39, 9.98], [3.493, 4.473, 2.114], [4.86, 0.073, 5.951], [4.221, 7.845, 7.27], [7.308, 8.284, 10.84], [0.273, 8.285, 10.879], [5.072, 9.118, 1.908], [0.416, 2.364, 4.62], [9.836, 10.72, 9.801], [2.58, 3.273, 5.395], [7.311, 8.28, 1.871], [8.019, 10.58, 2.041], [6.166, 3.365, 4.899], [4.34, 1.913, 4.56], [3.809, 8.16, 11.338], [4.896, 2.481, 8.561], [11.132, 3.123, 11.115], [7.803, 6.627, 3.842], [10.531, 9.829, 4.505], [1.736, 4.466, 0.293], [3.566, 5.315, 4.55], [5.572, 6.824, 10.287], [4.808, 9.639, 4.398], [1.894, 6.715, 11.129], [2.582, 9.447, 5.167], [3.465, 2.052, 2.435], [4.404, 3.089, 10.805], [0.283, 0.999, 0.572], [6.293, 10.496, 9.944], [5.389, 4.894, 0.48]]}}, "run_times": ["melt and quenches on learned NEPs in LAMMPS, and an anneal on PET-MAD-S 1.6, 6 runs (98 to 102 atoms): 4,674 to 7,760 s each on 4 vCPUs (AMD EPYC).", "r²SCAN+rVV10 relaxation in VASP, 6 runs (98 to 102 atoms): 407 to 1,359 s each on 16 vCPUs (AMD EPYC, Intel Xeon).", "r²SCAN response to a field in VASP, 3 runs (98 to 102 atoms): 1,373 to 1,684 s each on 16 vCPUs (AMD EPYC).", "r²SCAN+rVV10 force constants in VASP, 3 runs (98 to 102 atoms): 417 to 725 s each on 16 vCPUs (AMD EPYC).", "r²SCAN+rVV10 elastic constants in VASP, 6 runs (98 to 102 atoms): 699 to 1,069 s each on 16 vCPUs (AMD EPYC).", "HSE06 levels in VASP, 4 runs (98 to 102 atoms): 65 to 90 s each on 16 vCPUs (AMD EPYC, Intel Xeon).", "r²SCAN optical spectrum in VASP, 4 runs (98 to 102 atoms): 278 to 371 s each on 16 vCPUs (AMD EPYC).", "r²SCAN response to a field in VASP, with no result: 68 s on 16 vCPUs (AMD EPYC)."]}